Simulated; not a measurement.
{"film": "amorphous In–Ga–Zn oxide (In:Ga:Zn = 1:1:4)", "defect": "one N in place of an O", "series": "N atoms in place of O in amorphous In–Ga–Zn oxide (In:Ga:Zn = 1:1:4), from site to site", "method": "Plane-wave PAW DFT in our DFT code, at the one k-point (¼, ¼, ¼) and at the film's own fixed lattice. r²SCAN found the structures, with the middle of a smooth cutoff at 330 eV in the searches and then at 540 eV. HSE06, DD-PBE0 and HISS are single points at those structures, at 510 eV. DD-PBE0 has 1/ε∞ = 0.272 of exact exchange, by the film's calculated ε∞, and HISS is a double range-separated hybrid. An even number of electrons was relaxed without spin, and then tested for a lower magnetic state in r²SCAN, but not in the hybrids. \"HSE06, relaxed\" is no single point, but has each structure converged again in HSE06. At each charge DFT relaxed starting structures about the site. Where a first round of those gave a form of the wanted sort, with an even number of electrons, a learned potential proposed more. The lowest form of that sort was taken, which needn't be the lowest in the cell. Where hops were searched, it then settled, step by step, into any lower minimum that it reaches with its charge kept, either over less than 0.2 eV or, if that minimum is no hop away, by a way no higher than its lowest hop. The film wasn't annealed about it. At −1 it's the ion N³⁻ at the chosen O's site, or within 2.5 Å of it. At 0 that N has one hole, and at +1 it's bonded to a neighbouring O, wherever the two then lie. A lone N with two holes, or one that is bonded to several O, wasn't searched. A single hole counts as trapped if two atoms have at least 0.45 of its spin in r²SCAN, by Hirshfeld's moments. r²SCAN tends to spread a hole, and to distort the film too little about it. It may find none where a hybrid would, and the hybrids' single points may bind one too weakly. That, or a missed form, would make the correlation energy U too low. A formation energy has the Fermi level at the same method's conduction edge, counts N from ½N₂ and O from ½O₂ at rest, and has Kumagai and Oba's correction for a charge's images. A level (q/q′) is the Fermi level at which those charges' lowest forms tie. Unless they say otherwise, levels are counted from the same method's conduction edge in the perfect cell, with its atoms at rest, so a positive one is in the band. The valence edge is that cell's highest filled level, and a level under it means that the holes would rather be in the band. Two charges' forms may lie at different places, and what is calculated from both then includes the energy of that move. The edges are from a 2×2×2 mesh through Γ. Electrons that spread over more than a quarter of the atoms are the band's, and give no value. Atoms' charges and spins, lengths and harmonic wavenumbers are r²SCAN's, the last with all but the defect's own atoms held. A free energy adds the ideal gases, those atoms' modes and an O₂'s spin states, less the chosen O's three modes for each O of the film that those atoms include or replace, and no other change in the film's vibrations or edges. To see whether the glass itself had relaxed, each of r²SCAN's forms was undone and relaxed, which can miss a gain. A form one hop away wasn't, and may include one. It's the end of a hop that was recorded, and others may end lower. In, Ga and Zn count as bonded to O, F or N within 2.65, 2.35 and 2.5 Å, and to Cl within 0.35 more. Two anions are bonded within 2.1 Å, or 2.3 with Cl. A metal's count of O leaves out an added O₂. Its bond to O is broken or made if it passes that length by 0.15 Å on both sides. Coordinates are in Å from the middle of the defect's anions, or from the O that has most of a lone hole, as are a form's distances to the chosen site and to other forms. The film's change leaves out any atom that is added or taken out, with its bonds.", "film's_making": "The film is modelled by 6 cubic, periodic and stoichiometric cells of 156 atoms, with no surface and no hydrogen of their own. A learned potential cooled each from a melt, at 10 K/ps from 1,900 to 700 K, at no pressure. 2 more of this film's cells were dropped for beginning to crystallise. r²SCAN relaxed the cells to zero pressure, though a cube keeps a shear stress of about 1 GPa, and aged them: it put a vacancy (neutral, and +2) or a proton at each O, or a hydride beside each metal atom, relaxed, undid that and relaxed again, and kept any form that was over 0.04 eV lower with no O–O or metal–metal bond. A wider search can still find lower ones. A sputtered or ALD film isn't made so, and its structure may differ.", "known_errors": "At 30 sites of ten such defects in three compositions, r²SCAN's search was repeated with up to twice the starts and other random shakes. Of their 55 forms, 51 kept their energy within 0.05 eV. The other four differed by 0.3 to 0.5 eV (20 to 35% of r²SCAN's mean gap), two each way, so a search can miss a lower form. In cells four times as large, relaxed again in r²SCAN at the lower cutoff and with no new search, 55 formation energies moved by 0.13 eV, and 39 levels by 0.12 (root mean squares; both about 9% of that gap). Those of charged added O, of two holes and of two trapped electrons moved by up to 0.5. At the same structures, 16 r²SCAN levels differed in VASP by 0.04 eV, and 47 formation energies by 0.08 (root mean squares; 3 and 6% of that gap). From each method's conduction edge, 27 two-electron levels of added O, and of N, F or Cl in an O's place, lay on average 0.60 eV higher in r²SCAN than in the RPA with G₀W₀'s edge, and 0.42 higher in HSE06 (20 and 14% of G₀W₀'s gap). DD-PBE0's and HISS's differed from the RPA's by 2 and 4% of it (root mean squares).", "lab_check": "No energy or level of this defect in an amorphous film was compared with a measurement, so those and their trends with composition are unchecked. In crystals, the enthalpies of making Zn₃N₂, GaN and InN from their metals' oxides and N₂, with O₂ given off, were compared with measured ones, at 298 K and with r²SCAN's harmonic modes. HSE06's were 8% too low (0.39 eV for each N; a root mean square), which misses our bar of 0.2 eV, DD-PBE0's 8%, r²SCAN's 6% and HISS's 3%. HSE06's changes between metals were off by 22% of the measured changes, within our bar of 50%. In crystalline ZnO, the (0/−1) level's depth under the conduction edge was compared with a measured optical threshold. HSE06's was 45% too shallow (0.95 eV), which misses our bar of 0.3 eV, r²SCAN's 72%, DD-PBE0's 30% and HISS's 27%, though a threshold can overstate a level's depth. There HSE06 puts most of the neutral form's hole on N, as is observed. The level's change between oxides is unchecked. HSE06's gap of amorphous InGaZnO₄ is 21% under measured ones, and DD-PBE0's and HISS's are 8 to 9% over.", "cell": {"atoms": "In12 Ga12 Zn48 O84", "side_Å": 12.49, "film's_density_g/cm³": 5.7}, "site": "cell 1, site 83 (Ga2Zn), an O that was chosen at random, apart from its cell's others", "that_O_in_the_perfect_film": {"its_metals_(and_how_many_O_each_has)": "Ga at 1.85 Å (4 O), Ga at 1.85 Å (4 O), Zn at 1.92 Å (4 O)", "Bader_charge_e": -1.32, "electron's_potential_energy_over_the_mean_at_O_eV": -0.11, "atoms_within_3.5_Å_of_it_xyz": "O 0.00 0.00 0.00; Ga 1.29 0.77 -1.09; Ga -0.31 0.68 1.70; Zn -1.11 -1.41 -0.68; O -2.79 -0.18 -0.86; O 0.34 1.95 -2.17; O -2.10 0.28 2.05; O 2.29 1.90 -0.03; O 0.84 -0.18 2.88; O 0.55 -2.77 1.17; O 0.03 2.46 1.84; O 2.46 -0.42 -1.81; Ga 1.64 -1.71 2.18; O -0.40 -2.32 -2.22; O 2.99 -0.91 1.18; Ga -2.99 1.64 -0.69"}, "cell's_gap_eV": {"r²SCAN": 1.2, "HSE06": 2.38, "DD-PBE0": 3.29, "HISS": 3.28, "HSE06, relaxed": 2.43}, "calculated_static_permittivity_in_the_correction": 12.2, "charges": [{"charge": "+1", "starting_structures": "33, of which 1 shared their charge with a band, or had no bond to hold it", "it_is": "N bonded to an O", "bonds": ["O–N at 1.497 Å"], "its_anions": [{"atom": "O", "its_metals_(and_how_many_O_each_has)": "Ga at 1.83 Å (4 O), Zn at 2.43 Å (4 O)", "Bader_charge_e": -0.89}, {"atom": "N", "its_metals_(and_how_many_O_each_has)": "Ga at 1.93 Å (3 O), Zn at 1.93 Å (4 O), Ga at 1.95 Å (3 O)", "Bader_charge_e": -0.92}], "from_the_chosen_site_Å": 1.14, "film's_change": {"furthest_move": "O by 1.36 Å", "move_over_0.5_Å": "3 O and 1 Zn", "bonds_broken": "1 Ga–O and 2 Zn–O", "bonds_made": "1 Ga–O and 1 Zn–O"}, "atoms_within_3.5_Å_xyz": "O -0.63 0.15 -0.38; N 0.63 -0.15 0.38; Zn 0.33 -2.04 0.10; Ga 2.17 0.54 -0.59; Ga 0.55 0.42 2.22; Ga -1.96 1.36 -0.06; O 1.38 1.76 -1.74; O -1.21 -0.05 2.68; Zn 0.28 0.85 -3.08; O 0.63 -2.69 -1.68; O -1.42 -2.86 0.71; O 0.90 2.19 2.38; Zn -2.40 -1.56 1.80; O -1.41 3.15 0.17; O -2.96 1.02 -1.55", "its_own_atoms'_wavenumbers_cm⁻¹": [877, 665, 605, 482, 328, 209], "highest_filled_Kohn–Sham_level,_where_it's_over_the_valence_edge_and_lies_at_the_defect,_from_the_conduction_edge_eV": {"HSE06, relaxed": -2.2}, "formation_energy_eV": {"r²SCAN": 5.38, "HSE06": 5.51, "DD-PBE0": 5.93, "HISS": 6.07, "HSE06, relaxed": 5.52}, "of_which_the_images'_correction_in_r²SCAN_eV": 0.09, "to_add_for_a_free_energy_eV": {"against": "1 bar of N₂ and 0.2 bar of O₂"}}, {"charge": "0", "starting_structures": "7, of which 1 shared their charge with a band, or had no bond to hold it and 5 spread the hole over many atoms", "its_anions": [{"atom": "N", "its_metals_(and_how_many_O_each_has)": "Ga at 1.90 Å (3 O), Ga at 1.91 Å (3 O), Zn at 1.92 Å (3 O)", "Bader_charge_e": -1.16, "spin": 0.77}], "atoms_with_at_least_0.1_of_the_hole's_spin": [{"atom": "N", "its_metals_(and_how_many_O_each_has)": "Ga at 1.90 Å (3 O), Ga at 1.91 Å (3 O), Zn at 1.92 Å (3 O)", "Bader_charge_e": -1.16, "spin": 0.77, "is_the_defect's_own_atom": true}], "from_the_chosen_site_Å": 0.07, "film's_change": {"furthest_move": "O by 0.09 Å"}, "atoms_within_3.5_Å_xyz": "N 0.00 0.00 0.00; Ga 1.32 0.82 -1.10; Ga -0.32 0.74 1.73; Zn -1.15 -1.37 -0.70; O -2.81 -0.10 -0.84; O 0.34 2.01 -2.16; O 0.54 -2.70 1.19; O -2.13 0.37 2.09; O 2.30 1.99 -0.05; O 0.81 -0.12 2.93; O 0.02 2.52 1.86; O 2.50 -0.34 -1.86; Ga 1.62 -1.64 2.21; O 2.91 -0.81 1.15; O -0.43 -2.28 -2.25", "formation_energy_eV": {"r²SCAN": 4.38, "HSE06": 4.49, "DD-PBE0": 4.49, "HISS": 4.56, "HSE06, relaxed": 4.48}}, {"charge": "−1", "starting_structures": "34", "it_is": "a nitride ion", "its_anions": [{"atom": "N", "its_metals_(and_how_many_O_each_has)": "Ga at 1.90 Å (3 O), Ga at 1.95 Å (3 O), Zn at 2.01 Å (3 O), Ga at 2.05 Å (4 O)", "Bader_charge_e": -1.6}], "from_the_chosen_site_Å": 0.77, "film's_change": {"furthest_move": "O by 1.16 Å", "move_over_0.5_Å": "1 O, 1 Ga and 1 Zn", "bonds_broken": "1 In–O and 2 Zn–O", "bonds_made": "2 Zn–O"}, "atoms_within_3.5_Å_xyz": "N 0.00 0.00 0.00; Ga 0.39 0.45 1.80; Ga 1.63 0.39 -0.99; Zn -0.50 -1.86 -0.57; Ga -1.75 0.93 -0.55; O -2.39 -0.87 -0.82; O 0.97 1.54 -2.27; O -1.15 0.45 2.88; O 0.89 2.22 2.07; O 2.85 1.40 -0.02; O -1.39 2.90 -0.26; O 1.56 -0.61 2.77; O 2.78 -0.91 -1.63; O 1.12 -3.12 1.01", "its_own_atoms'_wavenumbers_cm⁻¹": [649, 588, 464], "formation_energy_eV": {"r²SCAN": 3.84, "HSE06": 3.66, "DD-PBE0": 3.31, "HISS": 3.57, "HSE06, relaxed": 3.62}, "of_which_the_images'_correction_in_r²SCAN_eV": 0.13, "to_add_for_a_free_energy_eV": {"against": "1 bar of N₂ and 0.2 bar of O₂", "100 °C": -0.05}}], "between_the_charges'_forms_in_r²SCAN_Å": {"+1 and 0": 1.2, "+1 and −1": 0.7, "0 and −1": 0.8}, "levels_from_the_conduction_edge_eV": {"(+1/−1)": {"r²SCAN": -0.77, "HSE06": -0.93, "DD-PBE0": -1.31, "HISS": -1.25, "HSE06, relaxed": -0.95}, "(+1/0)": {"r²SCAN": -1.0, "HSE06": -1.02, "DD-PBE0": -1.43, "HISS": -1.52, "HSE06, relaxed": -1.04}, "(0/−1)": {"r²SCAN": -0.54, "HSE06": -0.83, "DD-PBE0": -1.19, "HISS": -0.98, "HSE06, relaxed": -0.87}}, "those_levels_over_the_valence_edge_eV": {"(+1/−1)": {"r²SCAN": 0.43, "HSE06": 1.45, "DD-PBE0": 1.98, "HISS": 2.03, "HSE06, relaxed": 1.47}, "(+1/0)": {"r²SCAN": 0.2, "HSE06": 1.36, "DD-PBE0": 1.86, "HISS": 1.76, "HSE06, relaxed": 1.39}, "(0/−1)": {"r²SCAN": 0.66, "HSE06": 1.55, "DD-PBE0": 2.11, "HISS": 2.3, "HSE06, relaxed": 1.56}}, "correlation_energy_U,_the_second_electron's_level_less_the_first's_eV": {"r²SCAN": 0.46, "HSE06": 0.19, "DD-PBE0": 0.25, "HISS": 0.53, "HSE06, relaxed": 0.17}, "stablest_of_these_charges_at_the_conduction_edge,_before_any_hop": {"r²SCAN": "−1", "HSE06": "−1", "DD-PBE0": "−1", "HISS": "−1", "HSE06, relaxed": "−1"}, "those_methods_agree_on_it": true, "formation_energy_of_this_site's_bare_vacancy,_before_any_settling_elsewhere,_by_charge_eV": {"+2": {"r²SCAN": 4.06, "HSE06": 4.38, "DD-PBE0": 5.23, "HISS": 5.64, "HSE06, relaxed": 4.42}, "0": {"r²SCAN": 4.15, "HSE06": 4.1, "DD-PBE0": 4.18, "HISS": 4.76, "HSE06, relaxed": 4.09}}, "energy_of_filling_it_from_½N₂,_with_electrons_at_the_conduction_edge_eV": {"from charge 0 to −1": {"r²SCAN": -0.31, "HSE06": -0.44, "DD-PBE0": -0.88, "HISS": -1.19, "HSE06, relaxed": -0.47}, "from charge +2 to −1": {"r²SCAN": -0.22, "HSE06": -0.73, "DD-PBE0": -1.93, "HISS": -2.06, "HSE06, relaxed": -0.8}}, "note_on_the_runs": "A run of rough relaxations has up to four, with the time of all and the steps of the longest.", "run_times": ["rough r²SCAN relaxations of a search, in our DFT code, 35 runs (156 atoms): 57 to 1,847 s each on 4 vCPUs (AMD EPYC, Intel Xeon).", "relaxations with a learned potential, and not DFT, 2 runs (156 atoms): 4 to 5 s each on one shared H100.", "r²SCAN relaxation and single point, in our DFT code, 3 runs (156 atoms): 305 to 753 s each on 8 vCPUs (Intel Xeon).", "single points in HSE06, DD-PBE0, HISS, with the search for lower states, in our DFT code, 3 runs (156 atoms): 62 to 87 s each on one H100.", "HSE06 relaxation and single point, in our DFT code, 3 runs (156 atoms): 22 to 50 s each on one H100.", "r²SCAN force constants by finite differences, in our DFT code, 3 runs (156 atoms): 240 to 1,354 s each on 8 vCPUs (AMD EPYC, Intel Xeon).", "the molecule N₂ in each method, with its modes, in our DFT code (2 atoms): 216 s on 8 vCPUs (Intel Xeon).", "the molecule O₂ in each method, in our DFT code (2 atoms): 50 s on one H200.", "rough r²SCAN relaxations of a search, in our DFT code (156 atoms): 11 s on one H200.", "r²SCAN relaxation and single point, in our DFT code (156 atoms): 15 s on one H200.", "single points in HSE06, DD-PBE0, HISS, with the search for lower states, in our DFT code (156 atoms): 35 s on one H200.", "HSE06 relaxation and single point, in our DFT code (156 atoms): 19 s on one H200.", "single points in r²SCAN, HSE06, DD-PBE0, HISS, with the search for lower states, in our DFT code (156 atoms): 98 s on one H200.", "single points in HSE06, with the search for lower states, in our DFT code (156 atoms): 32 s on one H200."]}